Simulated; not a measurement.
{"material": "amorphous SiO₂/largely crystalline HfO₂ with an oxide layer of 75% Pa and 25% Ga", "family": "dipole layers between amorphous silica and largely crystalline hafnia", "design": {"dopant": "Pa", "codopant": "Ga", "share": 25}, "added_cations_1e14_per_cm2": {"Ga": 1.81, "Pa": 5.44}, "method": "Learned potentials made this structure. NEP89 quenched the two films, and PET-MAD relaxed them, and then, with every mass set to 25 u, melted the middle of the stack at 5000 K, held it at 3200 K for 4.5 ps, cooled it to 1400 K in 9 ps and then to 100 K, and relaxed it. r²SCAN at 500 eV (PAW, Γ point, dipole correction) then relaxed it for up to 12 steps, towards 0.12 eV/Å. Atoms tagged 0 stayed where the potentials put them, and those tagged 2 moved as one body. The undoped stacks' and crystalline oxides' values were calculated beforehand in the DFT code, with the same PAW files. A threshold shift is the vacuum step of a blank, which is the same stack with a layer of HfO₂, less this stack's.", "check_against_measurements": "This method missed its check: for six elements, differences between mean shifts were 0.32 V off, where 0.25 was allowed and predicting no change gives 0.44. That supports a large change's direction, and not its size. The other quantities are unchecked. No measured shift was compared for Ga. No measured shift was compared for Pa.", "limits": "There is no silicon channel, gate metal or fixed charge, and the layer was put at the interface by hand. The potentials have no explicit long-range electrostatics. PET-MAD's energies favour large dipoles more than r²SCAN's do, so it probably exaggerates differences between layers. The slab's free faces can set its gap. The melt's height is fixed by an assumed volume for each oxide, which the added thickness mostly repeats.", "note": "This is one small glass. Its step scatters from glass to glass by 0.6 to 1.2 V, depending on the layer, so only the mean of many is a prediction. A state's shares are as the DFT code divides it among the atoms, and another division would give other shares.", "zero_of_the_shifts": "The blank only adds HfO₂ to HfO₂, which should shift nothing, yet its vacuum step lies 0.26 ± 0.05 V from that of the stack with no layer, for an unknown cause. So the zero of these shifts is unsure by about that much, and those from the blank were mostly more negative than the measured ones. This layer's mean shift is negative from the blank and positive from the stack with no layer, so the calculation doesn't show which way it moves a threshold.", "threshold_shift_of_all_cells_V": {"mean": -0.136, "standard_error": 0.065, "cells": 128, "mean_from_the_stack_with_no_layer": 0.129}, "r2SCAN": {"vacuum_step_hafnia_less_silica_eV": -0.922, "slab_gap_eV": 3.029, "highest_filled_state_shares": {"O": 0.92, "Si": 0.0, "Hf": 0.02, "Pa": 0.06, "Ga": 0.01}, "lowest_empty_state_shares": {"O": 0.11, "Si": 0.0, "Hf": 0.0, "Pa": 0.88, "Ga": 0.0}, "threshold_shift_V": -0.755, "largest_force_left_eV_per_angstrom": 0.317, "dopants": {"Ga": {"effective_coordination_number": 3.86, "oxygen_bond_angstrom": 1.842, "share_of_its_oxygens_on_Si": 0.12, "share_of_its_oxygens_on_Hf": 0.38}, "Pa": {"effective_coordination_number": 5.56, "oxygen_bond_angstrom": 2.195, "share_of_its_oxygens_on_Si": 0.08, "share_of_its_oxygens_on_Hf": 0.5}}, "Si_O_Si_bridges": 47, "oxygens_on_one_Si": 2, "O_O_bonds": 0}, "structure_from_the_learned_potentials": {"cell_angstrom": [10.5, 10.5, 30.0], "elements": "O O O O Si O O Si Si Si O O Si O O O O Si Si O O O O O Si Si O Si O O O O O Si Si Si O Si Si Si Si O O O O O O Si O O O O O O O O O O Si Si Si O O Si O O Si O O O Si O O O Hf O O Hf O O O Hf O O Hf O Hf Hf O O O O Hf Hf Hf O O O Hf Hf O O O O O O O Hf Hf Hf Hf O O Hf Hf O O O O Hf O O Hf Hf O Hf O Hf O O O Hf O O O O O O Hf O O O O O O Pa O O O Pa O O Pa Pa O O Pa O Ga O O O O O O Ga O O O Pa", "tags": "01001011111001110110111010011010100000000111001001101010000100000110111021211212122221222112111221122222221111111222111112112112121212122222121111111111111111111111111111", "positions_angstrom": [[6.782, 2.084, 7.683], [9.38, 8.258, 10.913], [2.41, 1.189, 8.481], [6.141, 0.869, 5.444], [1.101, 6.087, 12.437], [6.708, 7.78, 6.712], [5.179, 7.361, 12.512], [0.008, 2.0, 11.051], [10.143, 5.003, 9.958], [6.438, 8.28, 12.037], [4.276, 10.011, 18.748], [4.824, 8.987, 5.565], [7.979, 6.825, 7.13], [5.046, 2.03, 12.166], [4.463, 6.104, 10.266], [0.754, 5.734, 10.888], [10.348, 5.186, 8.366], [2.456, 0.39, 9.894], [8.367, 7.322, 10.042], [9.706, 1.882, 8.086], [1.369, 1.196, 10.743], [9.319, 3.882, 17.582], [8.721, 5.742, 10.331], [5.014, 4.557, 7.881], [5.263, 0.648, 11.314], [10.426, 5.354, 6.75], [1.465, 5.712, 6.298], [1.39, 3.158, 13.263], [2.102, 9.352, 9.531], [2.702, 5.34, 8.576], [10.227, 3.438, 10.352], [10.083, 3.88, 6.194], [0.117, 2.298, 12.652], [9.359, 0.531, 8.92], [7.016, 2.098, 6.071], [4.957, 0.007, 6.172], [5.346, 5.989, 5.622], [6.513, 0.741, 8.541], [1.21, 9.049, 8.204], [5.143, 7.518, 6.232], [9.977, 2.309, 6.54], [6.878, 7.763, 10.542], [0.702, 2.15, 18.817], [0.996, 4.745, 13.398], [9.336, 6.486, 6.255], [7.905, 10.429, 8.559], [3.802, 0.262, 10.751], [2.366, 6.455, 7.449], [0.948, 1.643, 6.205], [5.975, 9.863, 12.037], [6.145, 1.099, 10.046], [7.331, 5.355, 7.319], [9.652, 9.763, 13.186], [8.602, 1.874, 5.731], [4.11, 3.552, 10.128], [1.222, 7.476, 7.994], [6.362, 3.542, 5.67], [3.753, 7.246, 7.095], [2.174, 0.802, 6.885], [4.207, 6.212, 11.893], [5.979, 4.816, 6.6], [10.334, 9.829, 8.479], [5.356, 10.391, 7.77], [4.13, 4.898, 9.197], [1.809, 9.721, 6.857], [2.608, 3.069, 12.206], [4.133, 3.322, 11.755], [3.577, 0.885, 6.064], [9.367, 0.989, 10.484], [4.615, 4.719, 12.443], [9.381, 8.326, 12.56], [8.545, 7.534, 8.45], [7.577, 5.679, 22.73], [9.342, 4.388, 20.593], [2.325, 6.798, 23.026], [2.357, 9.645, 20.485], [0.348, 7.471, 18.858], [9.327, 1.546, 23.028], [2.284, 6.825, 17.232], [7.575, 8.205, 22.538], [7.489, 4.781, 18.896], [4.075, 4.214, 24.126], [4.067, 2.958, 22.543], [5.826, 8.171, 24.489], [2.325, 1.549, 23.028], [5.863, 6.096, 17.125], [5.827, 6.796, 23.021], [4.074, 9.463, 24.124], [2.328, 5.364, 24.556], [3.78, 10.178, 15.213], [9.262, 9.646, 20.693], [0.572, 8.204, 22.54], [7.589, 8.513, 20.411], [2.314, 0.598, 18.949], [4.066, 3.316, 20.521], [5.828, 5.362, 24.55], [0.573, 2.955, 22.545], [5.825, 1.853, 20.947], [5.85, 0.64, 19.349], [5.826, 1.547, 23.026], [9.326, 2.919, 24.498], [2.323, 8.171, 24.496], [5.825, 0.111, 24.553], [2.326, 0.113, 24.554], [4.075, 0.432, 22.734], [7.575, 2.955, 22.542], [5.807, 4.399, 20.711], [9.329, 5.858, 19.076], [7.571, 3.349, 20.442], [0.64, 3.352, 20.448], [4.091, 8.577, 20.425], [9.748, 2.778, 15.241], [7.51, 10.029, 18.898], [0.575, 9.46, 24.125], [7.576, 9.459, 24.123], [9.326, 0.109, 24.554], [4.117, 4.693, 18.843], [5.83, 9.657, 20.762], [5.868, 7.118, 20.859], [9.209, 0.677, 19.126], [9.264, 7.065, 20.834], [7.576, 0.43, 22.736], [2.44, 5.941, 19.052], [5.812, 5.908, 19.174], [9.325, 8.168, 24.492], [0.527, 8.642, 20.455], [2.375, 4.4, 20.684], [7.577, 4.213, 24.123], [7.357, 2.088, 18.832], [9.325, 5.362, 24.552], [4.184, 2.055, 18.93], [0.576, 4.211, 24.129], [2.335, 1.812, 20.822], [5.825, 2.922, 24.494], [0.691, 0.08, 15.466], [0.576, 0.428, 22.735], [0.578, 5.677, 22.736], [2.324, 2.922, 24.5], [9.328, 6.796, 23.023], [4.067, 8.207, 22.54], [9.283, 1.875, 20.797], [4.075, 5.681, 22.735], [1.869, 8.103, 15.172], [2.334, 7.113, 20.773], [4.195, 7.331, 18.864], [3.828, 8.481, 16.437], [0.432, 10.139, 18.934], [2.415, 4.209, 16.987], [7.42, 1.471, 15.077], [7.468, 7.043, 16.268], [2.242, 9.486, 17.412], [10.494, 7.172, 13.002], [0.624, 3.217, 16.725], [7.546, 3.202, 16.535], [1.894, 2.491, 14.649], [0.679, 4.9, 18.943], [9.199, 0.486, 15.013], [9.491, 6.427, 16.952], [3.874, 3.149, 17.379], [2.578, 1.622, 17.051], [7.636, 5.006, 15.468], [5.787, 8.298, 15.715], [2.675, 6.554, 12.366], [9.206, 1.11, 17.134], [7.598, 7.3, 18.749], [2.384, 0.786, 15.407], [7.772, 7.99, 12.976], [5.479, 3.02, 16.583], [8.937, 8.811, 15.925], [0.528, 8.135, 16.658]]}, "structure_after_r2SCAN": {"cell_angstrom": [10.5, 10.5, 30.0], "elements": "O O O O Si O O Si Si Si O O Si O O O O Si Si O O O O O Si Si O Si O O O O O Si Si Si O Si Si Si Si O O O O O O Si O O O O O O O O O O Si Si Si O O Si O O Si O O O Si O O O Hf O O Hf O O O Hf O O Hf O Hf Hf O O O O Hf Hf Hf O O O Hf Hf O O O O O O O Hf Hf Hf Hf O O Hf Hf O O O O Hf O O Hf Hf O Hf O Hf O O O Hf O O O O O O Hf O O O O O O Pa O O O Pa O O Pa Pa O O Pa O Ga O O O O O O Ga O O O Pa", "tags": "01001011111001110110111010011010100000000111001001101010000100000110111021211212122221222112111221122222221111111222111112112112121212122222121111111111111111111111111111", "positions_angstrom": [[6.782, 2.084, 7.683], [9.447, 8.315, 10.823], [2.41, 1.189, 8.481], [6.141, 0.869, 5.444], [1.183, 6.234, 12.326], [6.708, 7.78, 6.712], [5.303, 7.339, 12.499], [0.014, 2.03, 11.019], [10.167, 5.048, 9.955], [6.516, 8.331, 12.045], [4.458, 10.752, 18.644], [4.824, 8.987, 5.565], [7.979, 6.825, 7.13], [5.022, 2.049, 12.162], [4.533, 6.111, 10.228], [0.79, 5.854, 10.801], [10.348, 5.186, 8.366], [2.453, 0.388, 9.896], [8.403, 7.344, 10.038], [9.706, 1.882, 8.086], [1.355, 1.186, 10.745], [9.586, 4.53, 17.338], [8.745, 5.77, 10.356], [5.014, 4.557, 7.881], [5.255, 0.666, 11.313], [10.426, 5.354, 6.75], [1.465, 5.712, 6.298], [1.377, 3.302, 13.172], [2.105, 9.35, 9.529], [2.702, 5.34, 8.576], [10.297, 3.488, 10.352], [10.083, 3.88, 6.194], [0.1, 2.366, 12.628], [9.359, 0.531, 8.92], [7.016, 2.098, 6.071], [4.957, 0.007, 6.172], [5.346, 5.989, 5.622], [6.513, 0.741, 8.541], [1.21, 9.049, 8.204], [5.143, 7.518, 6.232], [9.977, 2.309, 6.54], [6.937, 7.82, 10.551], [0.836, 2.7, 18.69], [1.03, 4.893, 13.262], [9.336, 6.486, 6.255], [7.905, 10.429, 8.559], [3.798, 0.271, 10.752], [2.366, 6.455, 7.449], [0.948, 1.643, 6.205], [5.972, 9.882, 12.03], [6.139, 1.108, 10.044], [7.331, 5.355, 7.319], [9.75, 9.958, 12.986], [8.602, 1.874, 5.731], [4.13, 3.552, 10.108], [1.222, 7.476, 7.994], [6.362, 3.542, 5.67], [3.753, 7.246, 7.095], [2.174, 0.802, 6.885], [4.293, 6.238, 11.85], [5.979, 4.816, 6.6], [10.334, 9.829, 8.479], [5.356, 10.391, 7.77], [4.13, 4.898, 9.197], [1.809, 9.721, 6.857], [2.574, 3.147, 12.1], [4.13, 3.348, 11.732], [3.577, 0.885, 6.064], [9.351, 1.04, 10.47], [4.635, 4.736, 12.424], [9.496, 8.485, 12.45], [8.545, 7.534, 8.45], [7.829, 6.403, 22.462], [9.614, 5.064, 20.276], [2.577, 7.522, 22.759], [2.545, 10.294, 20.315], [0.776, 7.935, 18.661], [9.579, 2.271, 22.76], [2.538, 7.191, 16.964], [7.827, 8.93, 22.27], [7.721, 5.482, 18.616], [4.327, 4.939, 23.859], [4.319, 3.682, 22.276], [6.078, 8.895, 24.222], [2.577, 2.274, 22.76], [5.903, 7.057, 16.864], [6.079, 7.521, 22.754], [4.326, 10.188, 23.857], [2.58, 6.088, 24.289], [4.149, 10.675, 15.183], [9.519, 10.338, 20.417], [0.824, 8.929, 22.273], [7.854, 9.189, 20.115], [2.528, 1.192, 18.778], [4.317, 3.985, 20.224], [6.08, 6.087, 24.282], [0.825, 3.68, 22.278], [6.081, 2.562, 20.642], [6.117, 1.328, 19.062], [6.078, 2.271, 22.759], [9.578, 3.644, 24.23], [2.575, 8.896, 24.228], [6.077, 0.835, 24.285], [2.578, 0.837, 24.286], [4.327, 1.156, 22.467], [7.827, 3.679, 22.275], [6.028, 5.099, 20.394], [9.607, 6.448, 18.728], [7.814, 4.034, 20.138], [0.895, 4.019, 20.211], [4.333, 9.302, 20.201], [9.904, 3.45, 15.047], [7.776, 10.7, 18.606], [0.827, 10.184, 23.857], [7.828, 10.184, 23.856], [9.578, 0.834, 24.287], [4.33, 5.398, 18.524], [6.121, 10.358, 20.482], [6.146, 7.823, 20.568], [9.511, 1.332, 18.882], [9.524, 7.759, 20.528], [7.828, 1.154, 22.468], [2.622, 6.654, 18.915], [6.052, 6.626, 18.897], [9.577, 8.892, 24.225], [0.755, 9.248, 20.193], [2.641, 5.106, 20.435], [7.829, 4.937, 23.855], [7.683, 2.755, 18.532], [9.577, 6.086, 24.284], [4.447, 2.781, 18.561], [0.828, 4.936, 23.862], [2.624, 2.512, 20.539], [6.077, 3.647, 24.227], [0.973, 0.176, 15.216], [0.828, 1.153, 22.467], [0.83, 6.401, 22.468], [2.576, 3.646, 24.232], [9.58, 7.52, 22.755], [4.319, 8.931, 22.273], [9.506, 2.556, 20.56], [4.327, 6.405, 22.468], [2.536, 8.478, 14.943], [2.561, 7.813, 20.609], [4.352, 7.998, 18.694], [4.248, 8.788, 16.119], [0.678, 10.654, 18.611], [2.759, 4.537, 16.397], [7.796, 1.847, 14.866], [7.762, 7.714, 15.978], [2.59, 9.765, 17.221], [10.647, 7.376, 12.922], [0.901, 3.665, 16.636], [7.977, 3.712, 16.14], [1.887, 2.632, 14.53], [1.018, 5.377, 18.572], [9.551, 0.884, 14.751], [9.828, 7.104, 16.698], [4.33, 4.028, 17.124], [2.48, 1.968, 16.908], [7.833, 5.711, 15.348], [6.233, 8.945, 15.286], [2.763, 6.643, 12.252], [9.654, 1.767, 16.837], [7.875, 7.959, 18.426], [2.611, 1.061, 15.335], [7.906, 8.109, 12.944], [5.923, 3.76, 16.362], [9.208, 9.426, 15.736], [0.98, 8.612, 16.421]]}, "run_times": ["melt and quench of 2 cells with the learned potential PET-MAD, 64 runs (170 atoms): 2,707 to 6,638 s each on 4 vCPUs (AMD EPYC, Intel Xeon).", "r²SCAN relaxation, 128 runs (170 atoms): 291 to 1,567 s each on 16 vCPUs (AMD EPYC, Intel Xeon).", "HSE06 single point, 4 runs (170 atoms): 476 to 1,054 s each on 16 vCPUs (AMD EPYC, Intel Xeon)."]}